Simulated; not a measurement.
{"formula": "Sr2Ag2Sn3", "space_group": "C2/m", "property": "electric field gradients and quadrupole couplings", "method": {"name": "r²SCAN", "program": "dft", "known_error": "In our tests on 74 crystals, 83 quadrupole couplings of various elements lay typically 10% from the measured ones, and within 25% four times in five, though small ones can be far off."}, "notes": ["The gradients are for atoms at rest. Vzz is the tensor's principal value of largest size. A coupling is the size of eQVzz/h, for the isotope's tabulated quadrupole moment Q (Stone, IAEA, INDC(NDS)-0833, 2021). A site's number counts its element's sites in the structure's order.", "Spin–orbit coupling is left out, which can move the gradients at and beside Sn. In our tests it moved some heavy elements' by next to nothing, and Bi's in Bi₂Se₃ by over half."], "caution": "Some of these results are doubtful; see the notes after them.", "values": {"sites": {"Sr": {"Vzz_1e21_V_per_m2": 1.96, "asymmetry": 0.41, "Vzz_axis": "at 84° to its shortest bond (to Ag)", "isotope": "87Sr", "quadrupole_coupling_size_MHz": 14.4, "highest_NQR_line_MHz": 2.37}, "Ag": {"Vzz_1e21_V_per_m2": -2.84, "asymmetry": 0.23}, "Sn1": {"Vzz_1e21_V_per_m2": -19.9, "asymmetry": 0.87}, "Sn2": {"Vzz_1e21_V_per_m2": 9.64, "asymmetry": 0.59}}}, "structure": {"cell": {"a": 11.549, "b": 4.684, "c": 7.717, "beta": 113.19}, "sites": [["Sr", "4i", 0.3506, 0, 0.2166], ["Ag", "4i", 0.3552, 0, 0.7457], ["Sn", "2a", 0, 0, 0], ["Sn", "4i", 0.1089, 0, 0.4445]], "relaxed_in": "r²SCAN", "starting_structure": "a calculated one from the Alexandria database"}, "ground_state": {"method": "r²SCAN", "program": "dft", "energy_above_hull_meV_per_atom": 122, "magnetic_order": "none"}, "notes_on_the_results": {"notes": ["At Ag, Sn1 and Sn2, a coarser mesh of k-points may change the gradient by up to a quarter, or by 0.04 × 10²¹ V/m² where it is small.", "Where the asymmetry is near 1, Vzz's sign and axis say little.", "The remaining notes are on the crystal's structure and ground state.", "Another structure of this formula, one from Alexandria in space group Cmcm, lies 113 meV per atom below the crystal."]}, "run_times": {"this_property": ["r²SCAN single point with electric field gradients, 2 runs (7 atoms): 22 s (972 k-points) and 37 s (2,112 k-points) on 16 vCPUs (Intel Xeon)."]}}